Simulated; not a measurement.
{"formula": "Cs2SbCl6", "space_group": "I4_1/amd", "property": "orbital make-up of the electronic states", "method": {"name": "r²SCAN+rVV10, with Löwdin's projections of the states", "program": "our DFT code", "known_error": "In our tests on 61 crystals, our DFT code and VASP agreed within 0.05 eV on a centre and 1 point on a share nine times in ten, but another choice of orbitals often changes a share by 10 to 60% of itself, and typically moves a centre by 0.1 eV, or by 0.3 for an early metal's d and 0.7 for a metal's p."}, "notes": ["Our DFT code projects the states on free atoms' orbitals, made orthogonal by Löwdin's method, and our own script averages over energy, so counts and shares are approximate.", "A shell's centre is the mean energy of the middle 80% of its filled states, over all its element's atoms, and its marks are the means around their 10% and 90% points. Its count includes its share of the bonds, so a formally empty shell has one too.", "Energies are from the Fermi level, and states are counted down to −17 eV. A shell may have gaps between its marks, so its centre is a mean and needn't be a level. Weight in a distant band can pull a mark far out, and the centre too.", "Densities of states are of both spins, and are converged to about 5%, except beside narrow peaks and in dips. Those at the Fermi level are averaged over about 0.1 eV, so beside a steep edge they take in its tail.", "The empty d shell of Cs isn't projected on, though those of Ca, Sr and Ba are. So the other atoms' figures take in part of that weight, and can read up to about a fifth higher than they would beside one of those three.", "The rest of the states lies in shells that aren't named, such as most elements' outer s, or in no orbital, as between the atoms. Most metals' empty p shells aren't projected on, so their neighbours' counts and shares take in part of that weight.", "These states are calculated without spin–orbit coupling, which would split Cs 5p and Sb 5p."], "caution": "The crystal's structure or ground state is in some doubt; see the notes after the results.", "structure": {"origin_choice": 2, "cell": {"a": 10.29, "c": 20.729}, "sites": [["Cs", "16f", 0.2354, 0, 0], ["Sb", "4a", 0, 0.75, 0.125], ["Sb", "4b", 0, 0.25, 0.375], ["Cl", "8e", 0, 0.25, 0.2575], ["Cl", "8e", 0, 0.25, 0.7489], ["Cl", "16h", 0, -0.0044, 0.8716], ["Cl", "16h", 0, 0.0136, 0.3759]], "relaxed_in": "r²SCAN+rVV10", "starting_structure": "a calculated one from the Materials Project"}, "values": {"filled_shells": {"Cs 5p": {"electrons_per_atom": 6.0, "centre_eV": -7.65, "lower_mark_eV": -7.8, "upper_mark_eV": -7.3}, "Sb 5s": {"electrons_per_atom": 1.4, "centre_eV": -8.47, "lower_mark_eV": -12.0, "upper_mark_eV": -0.3}, "Sb 5p": {"electrons_per_atom": 2.1, "centre_eV": null, "lower_mark_eV": null, "upper_mark_eV": -4.3}, "Cl 3p": {"electrons_per_atom": 5.5, "centre_eV": -3.15, "lower_mark_eV": -5.3, "upper_mark_eV": -2.1}}, "states_at_the_fermi_level_per_eV_per_atom": 0.27, "mean_states_per_eV_per_atom_in_ranges_from_the_fermi_level": {"−1.5 to 0 eV": 0.074, "−0.3 to 0 eV": 0.2, "0 to 0.3 eV": 0.37, "0 to 1.5 eV": 0.074}, "shares_at_the_fermi_level_percent": {"Cl 3p": 68, "Sb 5s": 30, "the rest": 3}, "states_at_the_fermi_level_per_eV_per_atom_of_its_element": {"Sb 5s": 0.73, "Sb 5p": 0.004, "Cl 3p": 0.28}}, "ground_state": {"method": "r²SCAN+rVV10", "program": "our DFT code", "energy_above_hull_meV_per_atom": 0, "magnetic_order": "none"}, "notes_on_the_results": {"notes": ["Part of Sb 5p lies far down, among the s bands, which pull its lower mark down to −16.2 eV, and can pull its centre too, which comes out at −7.43 eV, so neither is given as a value.", "Within 1.5 eV of the Fermi level the density of states, per eV and atom and averaged over about 0.1 eV, is highest (0.45) at +0.10 eV. It stays above half of that from −0.23 to +0.23 eV. Within 1.5 eV of the Fermi level it is lowest (0.000) at the upper end of that range.", "The remaining notes are on the crystal's structure and ground state.", "The ground state's Fermi level lies about 0.9 eV above a gap of about 0.9 eV, with 4 electrons between them for every 36 atoms, and about 0.3 eV below a gap of about 3.0 eV, with 4 holes between them for every 36 atoms.", "By the formula's charges, its Sb has a partly filled s shell, so in the real crystal those ions may split into two valences and open a gap. In our tests BaBiO₃, SrBiO₃ and BiO₂ were metals with one Bi site, but had gaps in lower forms with two."]}, "run_times": {"this_property": ["Our DFT code, r²SCAN+rVV10 single point with density of states (36 atoms, 4×4×4 k-mesh, 7×7×7 k-mesh for the density of states): 1.8 min on 16 vCPUs (AMD EPYC)."]}}